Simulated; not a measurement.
{"material": "amorphous Sc₀.₇La₀.₃O₁.₅ on GaN", "family": "amorphous insulators on GaN and silicon carbide", "design": {"channel": "GaN", "host": "Sc", "guest": "La", "share": 0.3, "nitrogen": 0}, "what": "one cell of amorphous Sc₀.₇La₀.₃O₁.₅", "formula": "La12Sc28O60", "method": "Quenched from the melt with the learned potential PET-MAD, which also gave the vibrations, and relaxed with its cell in r²SCAN (our DFT code). The gap with vibrations is from one snapshot, so its difference from the gap at rest is noisy. A gap is at Γ. It passes over one filled level for every 20 anions, and up to as many empty ones that are spread over fewer than ten atoms. Our DFT code is version 0.2.0, and VASP is version 6.6.1, in our patched build r10. PET-MAD gives forces in two ways, as the gradient of its energy and by a quicker direct prediction, which needn't agree with it. This cell was quenched with the gradient, and the glasses in the method's own check against measurements with the direct forces. The optical permittivity is from r²SCAN in VASP.", "check_against_measurements": {"summary": "Barriers for holes were compared with 18 photoemission values from three groups, mostly of simple oxides on GaN. A change of insulator within one group's values was 0.63 eV off, against 1.03 eV for predicting no change, but among the metal oxides alone it was hardly better than predicting no change. Barriers for electrons failed the same check (1.6 eV off, no better than no change), and oxynitrides, the interface's own dipole and the other properties are unchecked.", "properties": {"barrier for holes": {"bar": "missed, with an error in a change of 0.63 eV, where 0.5 was allowed and predicting no change gives 1.03", "least_change_taken_as_resolved": "0.65 eV"}}, "failed": {"barrier for electrons": "an error in a change of 1.63 eV, against a bar of 0.50 and 1.60 for predicting no change"}}, "known_limit": "Against 12 measured cases on GaN and SiC, ten of this method's conduction edges were within about 0.8 eV, as often high as low. MgO's was about 3 eV too low, and that of an oxide of Al and Ti 1.5 eV too high. So a change in the barrier for electrons between insulators was no better than predicting none.", "caveats": ["By our own rule, a cell is partly crystallised if its cations' strongest Bragg peak is over half a perfect crystal's. Glassy ones have 0.15 to 0.4 of it, and some lie between.", "The hybrid's gaps of these glasses can miss those of real films by about 2 eV either way. Silica's is 9.9 eV against a measured 8.9 (Afanas'ev and Stesmans, 2000), and MgO's barriers on GaN are 2.3 eV for holes and 0.1 for electrons, against a measured 1.2 and 2.8 (Supardan and colleagues, 2019)."], "quench_ps": 13.8, "partly_crystallised": false, "density_g_cm3": 4.462, "optical_permittivity_zz": 4.102, "gap_ev": {"r2scan": 4.296, "hse06": 5.392, "dielectric_dependent_pbe0": 6.086, "dielectric_dependent_pbe0_with_vibrations": 5.903}, "cations": {"La": {"anions_around": 7.0, "median_bond_angstrom": 2.482}, "Sc": {"anions_around": 5.714, "median_bond_angstrom": 2.084}}, "largest_force_left_ev_angstrom": 0.03, "structure_from_learned_potential": {"lattice_angstrom": [[11.325, 0.0, 0.0], [0.0, 11.325, 0.0], [0.0, 0.0, 11.325]], "sites_fractional": [["O", 0.195, 0.6637, 0.5411], ["La", 0.7647, 0.8712, 0.2502], ["Sc", 0.2291, 0.8165, 0.9193], ["O", 0.6887, 0.4908, 0.2772], ["La", 0.0594, 0.8836, 0.4073], ["O", 0.0615, 0.8795, 0.931], ["Sc", 0.8859, 0.7722, 0.9221], ["La", 0.7496, 0.2893, 0.6444], ["O", 0.0334, 0.5509, 0.7099], ["Sc", 0.6578, 0.3317, 0.3531], ["Sc", 0.3936, 0.0479, 0.9337], ["O", 0.9265, 0.3466, 0.7268], ["O", 0.2247, 0.7157, 0.2787], ["O", 0.3573, 0.1979, 0.5566], ["O", 0.6721, 0.2172, 0.211], ["Sc", 0.6842, 0.0338, 0.9931], ["O", 0.5229, 0.1276, 0.0271], ["O", 0.0388, 0.1767, 0.2663], ["Sc", 0.7703, 0.0593, 0.4867], ["O", 0.1395, 0.1358, 0.7083], ["O", 0.4305, 0.4599, 0.7273], ["Sc", 0.5504, 0.8255, 0.4824], ["O", 0.6926, 0.7021, 0.1642], ["O", 0.6236, 0.1224, 0.5974], ["O", 0.3558, 0.1778, 0.8163], ["O", 0.2595, 0.4242, 0.5741], ["O", 0.8376, 0.0853, 0.0841], ["O", 0.1911, 0.3654, 0.7991], ["O", 0.939, 0.4513, 0.9403], ["Sc", 0.4842, 0.0975, 0.4809], ["Sc", 0.4427, 0.8351, 0.7274], ["Sc", 0.3108, 0.5883, 0.1675], ["O", 0.306, 0.9307, 0.7958], ["O", 0.8913, 0.009, 0.3697], ["O", 0.8895, 0.3362, 0.1474], ["O", 0.9715, 0.6598, 0.0271], ["Sc", 0.0627, 0.6988, 0.1701], ["O", 0.3944, 0.0434, 0.3016], ["Sc", 0.5348, 0.1115, 0.199], ["Sc", 0.6555, 0.9987, 0.7228], ["O", 0.1849, 0.9582, 0.241], ["O", 0.5028, 0.2536, 0.3789], ["O", 0.4502, 0.7749, 0.3386], ["Sc", 0.2252, 0.1185, 0.3121], ["La", 0.8326, 0.5571, 0.4398], ["O", 0.2326, 0.0971, 0.0092], ["Sc", 0.8662, 0.5151, 0.7871], ["Sc", 0.8464, 0.1861, 0.2284], ["La", 0.9726, 0.0145, 0.7435], ["O", 0.9624, 0.5737, 0.2577], ["Sc", 0.1805, 0.1964, 0.87], ["Sc", 0.9963, 0.185, 0.4537], ["O", 0.0185, 0.3605, 0.474], ["Sc", 0.0769, 0.3925, 0.6451], ["O", 0.9041, 0.1414, 0.5923], ["O", 0.7506, 0.1034, 0.832], ["Sc", 0.2503, 0.0278, 0.631], ["Sc", 0.3408, 0.8805, 0.2207], ["O", 0.9233, 0.786, 0.75], ["O", 0.0124, 0.1481, 0.9135], ["O", 0.611, 0.9557, 0.1491], ["O", 0.799, 0.9502, 0.6264], ["Sc", 0.325, 0.6694, 0.4244], ["La", 0.5654, 0.7714, 0.0035], ["O", 0.9728, 0.84, 0.2103], ["O", 0.1162, 0.9009, 0.6211], ["La", 0.0498, 0.0186, 0.0818], ["O", 0.6179, 0.8166, 0.6576], ["Sc", 0.5738, 0.6275, 0.2751], ["La", 0.5966, 0.5721, 0.7355], ["Sc", 0.3067, 0.5825, 0.6694], ["La", 0.1283, 0.5299, 0.9256], ["La", 0.8549, 0.2667, 0.9377], ["Sc", 0.0746, 0.7239, 0.657], ["O", 0.6839, 0.7196, 0.4167], ["O", 0.2118, 0.6889, 0.0467], ["O", 0.3873, 0.5244, 0.3437], ["O", 0.4739, 0.6231, 0.1259], ["La", 0.8144, 0.5361, 0.0976], ["O", 0.421, 0.9479, 0.5697], ["O", 0.8043, 0.2294, 0.4041], ["Sc", 0.802, 0.7734, 0.6196], ["O", 0.7603, 0.8759, 0.9769], ["O", 0.7839, 0.5964, 0.6418], ["O", 0.5435, 0.9493, 0.8542], ["O", 0.7154, 0.4088, 0.8081], ["La", 0.0726, 0.3872, 0.2547], ["O", 0.7616, 0.6374, 0.8978], ["O", 0.1965, 0.4656, 0.1144], ["O", 0.6265, 0.9749, 0.4104], ["O", 0.3683, 0.8833, 0.0453], ["Sc", 0.3433, 0.3103, 0.7025], ["O", 0.9396, 0.7399, 0.5086], ["O", 0.4285, 0.6865, 0.5835], ["Sc", 0.3575, 0.3554, 0.4295], ["O", 0.1488, 0.0746, 0.4624], ["O", 0.466, 0.7008, 0.8368], ["O", 0.2111, 0.6863, 0.7888], ["O", 0.6826, 0.4207, 0.5087], ["O", 0.2494, 0.2931, 0.3179]]}, "structure_after_r2scan": {"lattice_angstrom": [[11.224, 0.342, 0.001], [0.342, 11.415, 0.231], [0.001, 0.231, 11.3]], "sites_fractional": [["O", 0.1961, 0.6847, 0.5293], ["La", 0.7734, 0.8584, 0.2799], ["Sc", 0.2401, 0.8047, 0.9061], ["O", 0.694, 0.489, 0.2759], ["La", 0.0715, 0.8726, 0.4072], ["O", 0.0573, 0.8763, 0.919], ["Sc", 0.8786, 0.7741, 0.9173], ["La", 0.7341, 0.2895, 0.6596], ["O", 0.0383, 0.5421, 0.6822], ["Sc", 0.6591, 0.3256, 0.3448], ["Sc", 0.3899, 0.0547, 0.9464], ["O", 0.921, 0.3544, 0.7139], ["O", 0.2281, 0.7062, 0.2714], ["O", 0.3723, 0.214, 0.5617], ["O", 0.6769, 0.2139, 0.1994], ["Sc", 0.6948, 0.0541, 0.0095], ["O", 0.5171, 0.1244, 0.0399], ["O", 0.0401, 0.1731, 0.2708], ["Sc", 0.7721, 0.0541, 0.5001], ["O", 0.1323, 0.1554, 0.6878], ["O", 0.4286, 0.4671, 0.7439], ["Sc", 0.5403, 0.8181, 0.4887], ["O", 0.6981, 0.7092, 0.17], ["O", 0.6262, 0.1148, 0.6097], ["O", 0.3553, 0.1809, 0.819], ["O", 0.2706, 0.4352, 0.5683], ["O", 0.8533, 0.0826, 0.0841], ["O", 0.1904, 0.365, 0.7956], ["O", 0.945, 0.4599, 0.9306], ["Sc", 0.4909, 0.0959, 0.4943], ["Sc", 0.4436, 0.8629, 0.7343], ["Sc", 0.3182, 0.5863, 0.1621], ["O", 0.2878, 0.9428, 0.7915], ["O", 0.8966, 0.0006, 0.3831], ["O", 0.89, 0.3348, 0.1435], ["O", 0.9679, 0.661, 0.0276], ["Sc", 0.063, 0.6878, 0.1706], ["O", 0.395, 0.0344, 0.2918], ["Sc", 0.5406, 0.1072, 0.2129], ["Sc", 0.6722, 0.9975, 0.7545], ["O", 0.1857, 0.9542, 0.2417], ["O", 0.5097, 0.2363, 0.3698], ["O", 0.4488, 0.77, 0.3409], ["Sc", 0.2244, 0.1141, 0.3047], ["La", 0.8301, 0.5415, 0.4443], ["O", 0.2269, 0.1109, 0.0144], ["Sc", 0.875, 0.5191, 0.7709], ["Sc", 0.8543, 0.181, 0.2277], ["La", 0.9747, 0.014, 0.7511], ["O", 0.9591, 0.5691, 0.2611], ["Sc", 0.1776, 0.197, 0.8583], ["Sc", 0.995, 0.1785, 0.4608], ["O", 0.0181, 0.3522, 0.4683], ["Sc", 0.0811, 0.3793, 0.6379], ["O", 0.8917, 0.1423, 0.5985], ["O", 0.7347, 0.136, 0.8407], ["Sc", 0.2361, 0.025, 0.6234], ["Sc", 0.345, 0.8786, 0.2187], ["O", 0.9141, 0.7359, 0.754], ["O", 0.0115, 0.1474, 0.9034], ["O", 0.6355, 0.955, 0.1523], ["O", 0.8066, 0.9408, 0.645], ["Sc", 0.331, 0.657, 0.4181], ["La", 0.5724, 0.7875, 0.0063], ["O", 0.9778, 0.8343, 0.2125], ["O", 0.1019, 0.902, 0.6253], ["La", 0.0574, 0.0069, 0.0742], ["O", 0.6128, 0.816, 0.6616], ["Sc", 0.5769, 0.6302, 0.275], ["La", 0.5881, 0.5863, 0.7582], ["Sc", 0.3072, 0.5861, 0.6626], ["La", 0.1325, 0.5298, 0.9241], ["La", 0.8583, 0.2792, 0.939], ["Sc", 0.067, 0.7179, 0.6508], ["O", 0.6818, 0.7156, 0.4216], ["O", 0.2139, 0.6872, 0.0394], ["O", 0.4003, 0.5158, 0.3348], ["O", 0.4794, 0.6369, 0.1246], ["La", 0.8128, 0.5406, 0.0959], ["O", 0.4082, 0.95, 0.5652], ["O", 0.8064, 0.221, 0.398], ["Sc", 0.7937, 0.7671, 0.6165], ["O", 0.7579, 0.911, 0.9175], ["O", 0.766, 0.5927, 0.6392], ["O", 0.5277, 0.9596, 0.8505], ["O", 0.7204, 0.4229, 0.8214], ["La", 0.0715, 0.3809, 0.2529], ["O", 0.7349, 0.6599, 0.9163], ["O", 0.1942, 0.4737, 0.1196], ["O", 0.6285, 0.9711, 0.4209], ["O", 0.3654, 0.8877, 0.0435], ["Sc", 0.3522, 0.3186, 0.7072], ["O", 0.9315, 0.7393, 0.5044], ["O", 0.4349, 0.6761, 0.5762], ["Sc", 0.363, 0.3481, 0.4266], ["O", 0.1557, 0.0662, 0.4592], ["O", 0.4414, 0.7261, 0.8469], ["O", 0.2019, 0.6792, 0.7829], ["O", 0.6783, 0.4067, 0.5013], ["O", 0.2526, 0.2853, 0.321]]}, "run_times": ["r²SCAN and HSE06 on the channel's crystal in our DFT code (4 atoms): 11 s on 16 vCPUs (Intel Xeon).", "melt and quench of the insulator on the channel with PET-MAD, 10 runs (277 atoms): 1,142 to 1,616 s each on 16 vCPUs (AMD EPYC).", "r²SCAN relaxation of the stack in our DFT code, 10 runs (367 atoms): 373 to 1,009 s each on 16 vCPUs (AMD EPYC, Intel Xeon).", "melt, quench and vibrations of the glass with PET-MAD, on its energy's gradient, 6 runs (100 atoms): 1,749 to 1,962 s each on 4 vCPUs (Intel Xeon).", "r²SCAN relaxation of the glass in our DFT code, 6 runs (100 atoms): 109 to 480 s each on 16 vCPUs (AMD EPYC).", "levels of the glass in our DFT code, once with HSE06 and twice with dielectric-dependent PBE0, 6 runs (100 atoms): 213 to 398 s each on 16 vCPUs (AMD EPYC, Intel Xeon)."]}